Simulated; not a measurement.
{"formula": "Ca2RhSn2", "space_group": "C2/m", "property": "plasma frequency and Fermi velocity", "method": {"name": "r²SCAN", "program": "The DFT code and BoltzTraP2 26.3.1", "known_error": "In our tests on 28 metals, its plasma frequencies missed the measured ones by 13% in the median and were mostly too high, most of all in the magnets Fe and FeSn, at 1.7 and 2.6 times the measured."}, "notes": ["BoltzTraP2 interpolated the bands from 642 irreducible k-points. The sums over the Fermi surface are at 300 K, without spin–orbit coupling. The plasma frequency is Drude's, unscreened. All electrons are taken to have one mean free path λ, which isn't calculated. Correlations that make electrons heavier are left out."], "structure": {"cell": {"a": 11.154, "b": 4.612, "c": 11.119, "beta": 117.01}, "sites": [["Ca", "4i", 0.004, 0, 0.1696], ["Ca", "4i", 0.186, 0, 0.6126], ["Rh", "4i", 0.28, 0, 0.1533], ["Sn", "4i", 0.3369, 0, 0.9411], ["Sn", "4i", 0.4839, 0, 0.6234]], "relaxed_in": "r²SCAN", "starting_structure": "a calculated one from the Open Quantum Materials Database"}, "values": {"plasma_frequency_eV": 3.18, "rms_fermi_velocity_1e5_m_per_s": 4.04, "resistivity_times_mean_free_path_1e-16_ohm_m2": 21.7, "lowest_plasma_frequency_eV": 2.2, "highest_plasma_frequency_eV": 4.23, "resistivity_times_mean_free_path_along_best_axis_1e-16_ohm_m2": 13.2, "resistivity_times_mean_free_path_along_worst_axis_1e-16_ohm_m2": 38.6}, "ground_state": {"method": "r²SCAN", "program": "dft", "energy_above_hull_meV_per_atom": 11, "magnetic_order": "none"}, "notes_on_the_results": {"notes": ["The plasma frequency is 4.23 eV along b, 2.75 at 5° from the normal to the ab plane and 2.20 at 5° from a, with a root mean square of 3.18. On their own k-mesh, these sums have 0.60 states per eV and atom at the Fermi level.", "The resistivity times λ is 13.2 × 10⁻¹⁶ Ω m² along b, 27.3 at 5° from the normal to the ab plane and 38.6 at 5° from a, with a harmonic mean of 21.7."]}, "run_times": {"this_property": ["r²SCAN single point with band energies, 5 runs (10 atoms, 200 k-points): from 13 s (bands at 86 k-points) to 25 s (bands at 320 k-points) on 16 vCPUs (AMD EPYC), summing to 1.9 min.", "BoltzTraP2, band interpolation and Boltzmann transport, 3 runs (10 atoms): from 3 s (7 bands, 86 irreducible k-points) to 4 s (7 bands, 642 irreducible k-points) on 4 vCPUs (Intel Xeon), summing to 10 s.", "Together these used 30 vCPU-minutes."]}}